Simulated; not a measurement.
{"material": "amorphous Si₈₄Ca₁₆ oxide", "family": "silicate glasses and oxynitrides", "design": {"base": "Si", "second": "Ca", "second_percent": 16, "third": null, "third_percent": 0, "fourth": null, "fourth_percent": 0, "nitrogen": 0}, "nominal_atomic_percent": {"Ca": 5.63, "O": 64.79, "Si": 29.58}, "method": "The learned potential PET-MAD-S 1.6 cooled 6 melts of about 100 atoms (starting temperature 3800 to 4400 K) at 84 to 97 K/ps, with its pressure corrected to DFT's, to 45% of their starting temperature, and then to 300 K in a few ps. r²SCAN+rVV10 then relaxed each glass's atoms and volume at 0 K. Springs kept the hot anions from pairing. So fast a quench leaves more disorder than a real glass has, and the composition may really crystallise or unmix. VASP then calculated the cells in r²SCAN+rVV10 at one k-point, without spin. A cell counts as relaxed if no force is over 0.15 eV/Å. A learned potential proposes how the ions follow a strain or a field, and directions in which it slides are pinned. That can leave one cell's modulus a fifth too high. The moduli are Voigt's averages, an upper bound. Neighbours are counted within 1.32 times the cation's usual distance to its three nearest anions, and their means are over the cations. The mean bond length averages each kind of bond's median. The formation energy is from the elements' crystals and molecules, whose runs had their own cutoff and k-meshes, with no correction. The electrons' responses are plain r²SCAN's. The spectrum is of independent electrons on a finer mesh, with the empty bands raised by HSE06's shift. Tauc's line is fitted where α is 30,000 to 200,000 per cm, and no gap is given where it ends well below the cells' lowest transitions. The index is at 633 nm, from ε∞ in a finite field, with that spectrum's dispersion.", "check_against_measurements": {"summary": "Against measurements on dense films and bulk glasses of oxides and oxynitrides, this method's mean error, and its root-mean-square error in a change, were: density 1% low and 5% (45 cases); Young's modulus 18% low and 21% (29 cases); index 1% high and 3% (34 cases); dielectric constant κ 3% low and 37% (76 cases); Tauc gap 13% low and 23% (31 cases, and 1 with no value). Over amorphous materials of all sorts, they were 1% high and 2% for 50 bond lengths, and 1% high and 13% for 53 coordination numbers. No formation energy or thermal conductivity was compared.", "properties": {"density": {"bar": "met", "least_change_taken_as_resolved": "12%"}, "Young's modulus": {"bar": "missed, with an error in a change of 21% (23% among films), against a bar of 11% and 64% for predicting no change", "least_change_taken_as_resolved": "26%"}, "refractive index": {"bar": "missed, with an error in a change of 4.1% among films, against a bar of 3.5% and 19% for predicting no change", "least_change_taken_as_resolved": "7%"}, "dielectric constant κ": {"bar": "missed, with an error in a change of 37% (45% among films), against a bar of 15% and 90% for predicting no change", "least_change_taken_as_resolved": "57%"}, "Tauc gap": {"bar": "missed, with an error in a change of 23%, against a bar of 9% and 39% for predicting no change", "least_change_taken_as_resolved": "26%"}, "mean bond length": {"bar": "missed, with an error in a change of 2.7% among films, against a bar of 2% and 22% for predicting no change", "least_change_taken_as_resolved": "4%"}, "mean coordination number": {"bar": "missed, with an error in a change of 13% (15% among films), against a bar of 10% and 69% for predicting no change", "least_change_taken_as_resolved": "17%"}}}, "density_g_per_cm3": {"mean": 2.343, "standard_error": 0.032, "cells": 6}, "youngs_modulus_gpa": {"mean": 61.952, "standard_error": 2.054, "cells": 6}, "refractive_index": {"mean": 1.507, "standard_error": 0.011, "cells": 4}, "static_dielectric_constant": {"mean": 5.154, "standard_error": 0.175, "cells": 4}, "tauc_gap_ev": {"mean": 6.869, "standard_error": 0.089, "cells": 4}, "mean_coordination": {"mean": 4.193, "standard_error": 0.018, "cells": 6}, "mean_bond_length_angstrom": {"mean": 1.765, "standard_error": 0.004, "cells": 6}, "formation_energy_ev_per_atom": {"mean": -3.028, "standard_error": 0.007, "cells": 6}, "reuss_lower_bound_on_youngs_modulus_gpa": 55.273, "neighbours": {"Ca": {"O": {"number": 5.118, "median_distance_angstrom": 2.349}}, "O": {"Ca": {"number": 0.446, "median_distance_angstrom": 2.349}, "Si": {"number": 1.833, "median_distance_angstrom": 1.623}}, "Si": {"O": {"number": 4.017, "median_distance_angstrom": 1.623}}}, "spectrum": {"note": "Near and below the gap it includes the defect states that so fast a quench leaves.", "photon_energy_ev": [5.9, 6.4, 6.9, 7.4, 7.9, 8.4, 8.9, 9.4, 9.9], "epsilon_2": [0.006, 0.021, 0.064, 0.104, 0.181, 0.37, 0.635, 0.971, 1.174]}, "notes_on_the_results": {"remarks": ["HSE06's highest filled and lowest empty levels at Γ, which may be a defect's, lie 5.61, 5.72, 5.06, 5.95 eV apart in the cells. It puts the six levels on each side of the gap 1.14 eV further apart, on average, than r²SCAN does.", "Tauc's line is fitted to the cells' mean r²SCAN spectrum of independent electrons, raised by that much, where α is 30,000 to 200,000 cm⁻¹. α first reaches 10,000 cm⁻¹ at 6.75 eV and 100,000 cm⁻¹ at 8.50 eV.", "The cells' own indices are 1.502, 1.481, 1.531, 1.515, and those cells' mean density is 2.355 g/cm³."]}, "run_times": ["melt and quench on the learned potential PET-MAD-S 1.6 (with VASP's single points, to correct its pressure), 6 runs (99 to 102 atoms): 6,671 to 8,166 s each on 4 vCPUs (AMD EPYC).", "r²SCAN+rVV10 relaxation in VASP, 6 runs (99 to 102 atoms): 306 to 2,117 s each on 16 vCPUs (AMD EPYC, Intel Xeon).", "r²SCAN response to a field in VASP, 4 runs (99 to 102 atoms): 1,452 to 2,694 s each on 16 vCPUs (AMD EPYC).", "r²SCAN response to a field in VASP (again, by damped steps, as the Born charges had missed their sum rule), 2 runs (102 atoms): 1,353 to 2,665 s each on 16 vCPUs (AMD EPYC, Intel Xeon).", "r²SCAN+rVV10 force constants in VASP, 4 runs (99 to 102 atoms): 508 to 914 s each on 16 vCPUs (AMD EPYC, Intel Xeon).", "r²SCAN+rVV10 elastic constants in VASP, 6 runs (99 to 102 atoms): 702 to 1,412 s each on 16 vCPUs (AMD EPYC, Intel Xeon).", "HSE06 levels in VASP, 4 runs (99 to 102 atoms): 134 to 190 s each on 16 vCPUs (AMD EPYC, Intel Xeon).", "r²SCAN optical spectrum in VASP, 4 runs (99 to 102 atoms): 613 to 1,272 s each on 16 vCPUs (AMD EPYC)."]}